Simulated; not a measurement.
{"formula": "Ti2VO2(PO4)2", "space_group": "P2_1/c", "property": "a calculation that gave no result", "of": {"calculation": "magnetocrystalline anisotropy", "settings": {"functional": "r2SCAN", "self-consistent": false}}, "method": {"name": "magnetocrystalline anisotropy, for the crystal as relaxed in r²SCAN+U (U = 1.4 eV on Ti and 1 eV on V)", "program": "dft"}, "notes": ["The remaining notes are on the crystal's structure and ground state.", "In our tests on oxides, the gap in r²SCAN with a U missed measured ones by 0.5 eV on average, and was about as often too wide as too narrow.", "r²SCAN+U can choose the wrong magnetic order, or give one to a crystal that really has none."], "caution": "The crystal's structure or ground state is in some doubt; see the notes after the results.", "structure": {"cell": {"a": 7.377, "b": 7.442, "c": 7.334, "beta": 119.29}, "sites": [["Ti", "4e", 0.2658, 0.2239, 0.7901], ["V", "2a", 0, 0, 0], ["P", "4e", 0.2476, 0.6221, 0.9982], ["O", "4e", 0.0589, 0.7482, 0.909], ["O", "4e", 0.2224, 0.0041, 0.3201], ["O", "4e", 0.2309, 0.1621, 1.0026], ["O", "4e", 0.2598, 0.5101, 0.1786], ["O", "4e", 0.4419, 0.7374, 0.0744]], "relaxed_in": "r²SCAN+U (U = 1.4 eV on Ti and 1 eV on V)", "starting_structure": "a guess, made by putting other elements into another crystal's structure, and relaxing or resizing it with learned potentials"}, "ground_state": {"method": "r²SCAN+U", "program": "dft", "energy_above_hull_meV_per_atom": 0, "magnetic_order": "antiferromagnetic", "kind_of_order_is_decided_in_this_method": false}, "notes_on_the_results": {"notes": ["The anisotropy is not settled, since second variation comes out unstable, and self-consistent runs alone aren't made for an order of so low a symmetry. The finest k-mesh has 48 points, with a smearing of 0.05 eV. An unstable response may be the method's fault, or the calculated collinear order may be no minimum.", "The remaining notes are on the crystal's structure and ground state.", "The magnetic order is undecided, since the lowest states are too close to rank with confidence.", "The gap depends on the order: in r²SCAN+U and on the same k-points, another state, with a net moment of 3.0 μB per formula unit, has a gap that is 0.06 eV narrower."]}, "run_times": {"this_calculation": ["r²SCAN single point with force-theorem magnetic anisotropy, stopped by an error, 3 runs (30 atoms, 48 k-points, spin-polarised): 87 s to 3.9 min each on 16 vCPUs (AMD EPYC), summing to 6.8 min.", "r²SCAN single point (30 atoms, 48 k-points, spin-polarised): 68 s on 16 vCPUs (AMD EPYC).", "pymatgen, Ewald sums of magnetic dipoles: 1 s on 4 vCPUs (AMD EPYC).", "Together these used 2.1 vCPU-hours."]}}